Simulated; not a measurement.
{"film": "amorphous In–Ga oxide (In:Ga = 1:1)", "defect": "an oxygen vacancy", "method": "Plane-wave PAW DFT in VASP 6.6.1, with the potentials In_d, Ga_d_GW, Zn, O and H, at 450 eV, in a periodic amorphous cell of about 72 metal atoms, made self-consistent at the one k-point (¼, ¼, ¼). Each run begins with a rough one in PBEsol, which in a charged cell gives a BRMIX warning, as it starts from neutral atoms. Every run is a single point at a structure that r²SCAN relaxed in our DFT code, in a cell that a learned potential had quenched. A defect's structure is a minimum from a search about one site. It needn't be the lowest there, nor its charge the stable one. The cell has one defect for about 100 O, and a uniform background cancels any charge. Its O are matched to the perfect film's by the least movement, which also names any vacant site, and a distance from the defect is from the nearest of that site and its H. r²SCAN and LAK are meta-GGAs, and HSE06 is a screened hybrid. A shift is a core electron's binding energy, as XPS sees it, less its element's mean in the perfect cell. An initial-state shift has no hole, and is that of the depth of r²SCAN's 1s level, for the metals too. A shift with the hole comes from the cost in total energy of taking an electron from one atom's O 1s, In 3d, Ga 2p or Zn 2p shell and out of the cell, while the valence electrons relax, without spin, and the atoms and the other core electrons are held. That cost less the 1s level's depth is set against its mean over eight O, or two atoms of that metal, drawn at random from the perfect cell, and the difference is added to the initial-state shift. A defect's cell is aligned with the perfect one on the levels of the half of the atoms that lie furthest from the defect. The atoms described are any hydroxyl's O, the nearest metal to any H on metal and, where electrons are trapped, the nearby metal or pair of metals whose spheres gain most s electrons in r²SCAN. Beside an H, those must also match the metals that hold the electrons in our DFT code. If that leaves no O or no metal, the most changed one is added, which is that within 4 Å whose 1s level the defect moves most, up or down. In, Ga and Zn count as bonded to O within 2.65, 2.35 and 2.5 Å, and to H within 2.45, 2.2 and 2.25, and H to O within 1.3.", "film's_making": "The film is modelled by 8 cubic, periodic and stoichiometric cells of 180 atoms, with no surface and no hydrogen of their own. A learned potential cooled each from a melt, at 10 K/ps from 1,900 to 700 K, at no pressure. r²SCAN relaxed the cells to zero pressure, though a cube keeps a shear stress of about 1 GPa, and aged them: it put a vacancy (neutral, and +2) or a proton at each O, or a hydride beside each metal atom, relaxed, undid that and relaxed again, and kept any form that was over 0.04 eV lower with no O–O or metal–metal bond. A wider search can still find lower ones. A sputtered or ALD film isn't made so, and its structure may differ.", "known_errors": "An initial-state shift can have the wrong sign beside a defect: in our first 450 or so defects, r²SCAN's hole added 0.4 to 1.0 eV at a hydroxyl, and took 0.3 to 1.0 eV from a metal with trapped electrons, 0.2 ± 0.1 from a hydride's metal and 0.1 ± 0.2 from an O beside a vacancy. Beside a charged defect that was alone, with no free carriers, the shifts would be roughly 0.2 eV higher for each positive charge and lower for each negative one, which can be 100% of them, and that isn't added. The few drawn atoms leave the zero of the shifts with a hole unsure by about 0.04 eV, or 8% of a shift of 0.5 eV. In five defects' cells, a cutoff of 600 eV or four k-points moved r²SCAN's shifts by at most 0.01 eV, or 2% of their mean size. Between gases, such shifts were within about 5% of those of PySCF with all electrons, though each metal had only two or three gases. No larger cell was tried, and no second code has repeated a film.", "lab_check": "Against hydroxyls' measured O 1s shifts in eight crystalline hydroxides and oxyhydroxides, r²SCAN's were 14% (0.16 eV) off on average, mostly too small, which passes our bar of 25%. LAK's and HSE06's were 12% off. In amorphous InGaZnO₄, ZnGa₂O₄ and ZnAl₂O₄, seven separations of O 1s from a metal's line, less the same in that metal's own oxide, were 92% (0.23 eV) off in r²SCAN, which misses that bar, though the sources themselves scatter by 0.1 to 0.3 eV. The shifts of metal–metal bonds in GaSe and InSe had the right sign and were 33% too small, but are too few for a test. No shift at a vacancy or a hydride was checked.", "series": "XPS shifts: oxygen vacancies in amorphous In–Ga oxide (In:Ga = 1:1)", "cell": {"name": "cell 8, site 88", "atoms_with_no_defect": "In36 Ga36 O108", "side_Å": 13.16, "film's_density_g/cm³": 6.02}, "charge": "+2", "metals_about_the_vacant_site_in_the_perfect_film": "In3Ga", "atoms_within_4_Å_of_the_defect_or_described_below,_by_their_numbers_in_this_cell,_xyz_in_Å": "the vacant site: 0.00 0.00 0.00; O 165: 0.67 0.34 1.26; In 4: 1.91 -0.15 -0.43; In 6: -1.36 1.20 0.97; O 168: -1.61 -0.96 0.97; O 150: 0.70 -1.56 -1.36; Ga 66: 0.06 -1.27 1.92; In 17: -1.76 -1.24 -1.23; O 124: -2.08 0.96 -1.08; O 173: 2.39 1.92 0.08; O 100: 1.21 -2.51 1.29; O 74: -0.14 2.95 0.83; Ga 57: 0.76 -0.65 -3.11; O 110: -1.08 -0.53 -3.05; O 130: 2.27 0.43 -2.52; Ga 68: 1.18 3.24 -0.51; In 34: 2.16 1.68 2.24; O 125: -1.45 -3.22 -0.52; O 172: 0.09 3.02 -2.03; In 14: 0.60 -3.57 -0.46; O 149: -1.45 1.47 3.09; O 77: -1.00 -1.36 3.42; In 25: -1.30 1.63 -3.23; Ga 54: -2.62 -1.56 2.44; O 164: 3.91 -0.28 -0.38", "atoms": [{"line": "O 1s of atom 165", "is": "the most changed O within 4 Å", "neighbours_(and_how_many_O_each_metal_has)": "Ga at 1.85 Å (4 O), In at 2.15 Å (5 O), In at 2.22 Å (6 O), In at 2.23 Å (5 O)", "from_the_defect_Å": 1.47, "in_the_perfect_film": "Ga at 1.90 Å (5 O), In at 2.13 Å (5 O), In at 2.14 Å (6 O), In at 2.38 Å (7 O)", "moved_from_there_Å": 1.38, "initial-state_shift_in_r²SCAN_eV": 0.63, "of_which_the_change_from_the_perfect_film_eV": 0.75, "shift_with_the_hole_eV": {"r²SCAN": 0.54, "LAK": 0.54, "HSE06": 0.57}}, {"line": "In 3d of atom 34", "is": "the most changed metal within 4 Å", "neighbours": "O at 2.08, 2.12, 2.16, 2.19 and 2.23 Å; nearest metal In at 3.23 Å", "from_the_defect_Å": 3.54, "in_the_perfect_film": "O at 2.09, 2.09, 2.13, 2.16 and 2.16 Å; nearest metal In at 3.13 Å", "moved_from_there_Å": 0.19, "initial-state_shift_in_r²SCAN_eV": 0.59, "of_which_the_change_from_the_perfect_film_eV": 0.57, "shift_with_the_hole_eV": {"r²SCAN": 0.56, "LAK": 0.56, "HSE06": 0.6}}], "other_atoms_within_4_Å": {"columns": "the atom (and its neighbours), its distance from the defect in Å, its initial-state shift in r²SCAN, and the change in that from the perfect film, in eV", "rows": ["In 4 (5 O, was 6 O) 1.96 0.31 0.37", "In 6 (6 O, was 7 O) 2.05 0.04 0.25", "O 168 (In2Ga2) 2.11 0.64 0.69", "O 150 (In3Ga) 2.18 0.31 0.69", "Ga 66 (4 O, was 5 O) 2.31 0.50 0.35", "In 17 (6 O) 2.48 0.00 0.53", "O 124 (In3Ga) 2.53 -0.09 0.36", "O 173 (In3Ga) 3.07 0.31 0.07", "O 100 (In2Ga, was In3Ga) 3.07 0.46 0.05", "O 74 (InGa2) 3.07 -0.13 0.36", "Ga 57 (5 O) 3.27 -0.24 0.17", "O 110 (In2Ga) 3.28 -0.64 0.10", "O 130 (In2Ga2) 3.42 0.17 0.09", "Ga 68 (4 O) 3.49 0.13 0.12", "O 125 (In2Ga) 3.57 -0.31 -0.01", "O 172 (InGa2) 3.64 0.01 0.04", "In 14 (5 O) 3.64 0.40 0.01", "O 149 (In2Ga, was In3Ga) 3.72 0.07 0.33", "O 77 (InGa2) 3.81 0.53 0.44", "In 25 (7 O, was 6 O) 3.84 -0.09 0.09", "Ga 54 (4 O) 3.90 0.33 0.42", "O 164 (In3Ga) 3.94 -0.31 -0.15"]}, "initial-state_shifts_in_r²SCAN_of_the_cell's_107_O": {"mean_change_from_the_perfect_film_of_the_14_within_4_Å_eV": 0.27, "greatest_eV": {"here": 0.95, "at_the_same_sites_in_the_perfect_film": 0.91}, "number_over_+0.8_eV": {"here": 3, "at_the_same_sites_in_the_perfect_film": 3}}, "rough_addition_to_the_shifts_beside_the_defect_if_it_were_alone,_with_no_background_or_free_carriers,_as_a_point_charge_in_the_film's_calculated_static_permittivity_eV": 0.4, "mean_seconds_for_one_hole_on_16_vCPUs,_with_the_last_two_starting_from_r²SCAN's_orbitals": {"the start in PBEsol": 266, "r²SCAN": 419, "LAK": 494, "HSE06": 2588}, "run_times": ["r²SCAN ground state, with core levels and field gradients, in VASP, 2 runs (179 to 180 atoms): 702 to 756 s each on 16 vCPUs (AMD EPYC).", "single points with a core hole in r²SCAN, then LAK, then HSE06, in VASP, 2 runs (179 atoms): 3,480 to 4,058 s each on 16 vCPUs (AMD EPYC).", "LAK ground state, with core levels and field gradients, in VASP (179 atoms): 697 s on 16 vCPUs (Intel Xeon).", "HSE06 ground state, with core levels and field gradients, in VASP (179 atoms): 6,093 s on 16 vCPUs (AMD EPYC)."]}